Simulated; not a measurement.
{"formula": "C9H9BrO3", "space_group": "P2_1", "property": "electric field gradients and quadrupole couplings", "method": {"name": "r²SCAN+rVV10", "program": "dft", "known_error": "In our tests on 74 crystals, 83 quadrupole couplings of various elements lay typically 10% from the measured ones, and within 25% four times in five, though small ones can be far off."}, "notes": ["The gradients are for atoms at rest. Vzz is the tensor's principal value of largest size. A coupling is the size of eQVzz/h, for the isotope's tabulated quadrupole moment Q (Stone, IAEA, INDC(NDS)-0833, 2021). A site's number counts its element's sites in the structure's order.", "Our tests had no ²H. Where water or a CH₃, NH₃ or NH₄ group turns, a measured coupling is an average, and can be far smaller.", "The remaining notes are on the crystal's structure and ground state.", "In a crystal of molecules, the gap in r²SCAN+rVV10 was typically 35 to 45% narrower than by G₀W₀ in our tests."], "caution": "Some of these results are doubtful; see the notes after them.", "values": {"sites": {"C1": {"Vzz_1e21_V_per_m2": 1.22, "asymmetry": 0.21}, "C2": {"Vzz_1e21_V_per_m2": 1.98, "asymmetry": 0.25}, "C3": {"Vzz_1e21_V_per_m2": 3.78, "asymmetry": 0.39}, "C4": {"Vzz_1e21_V_per_m2": -3.41, "asymmetry": 0.57}, "C5": {"Vzz_1e21_V_per_m2": 4.08, "asymmetry": 0.81}, "C6": {"Vzz_1e21_V_per_m2": 3.07, "asymmetry": 0.08}, "C7": {"Vzz_1e21_V_per_m2": 1.39, "asymmetry": 0.19}, "C8": {"Vzz_1e21_V_per_m2": -3.62, "asymmetry": 0.21}, "C9": {"Vzz_1e21_V_per_m2": 2.15, "asymmetry": 0.31}, "H1": {"Vzz_1e21_V_per_m2": 2.8, "asymmetry": 0.03, "isotope": "2H", "quadrupole_coupling_size_MHz": 0.194, "highest_NQR_line_MHz": 0.147}, "H2": {"Vzz_1e21_V_per_m2": 2.84, "asymmetry": 0.03, "isotope": "2H", "quadrupole_coupling_size_MHz": 0.196, "highest_NQR_line_MHz": 0.149}, "H3": {"Vzz_1e21_V_per_m2": 2.89, "asymmetry": 0.08, "isotope": "2H", "quadrupole_coupling_size_MHz": 0.2, "highest_NQR_line_MHz": 0.154}, "H4": {"Vzz_1e21_V_per_m2": 2.79, "asymmetry": 0.03, "isotope": "2H", "quadrupole_coupling_size_MHz": 0.193, "highest_NQR_line_MHz": 0.146}, "H5": {"Vzz_1e21_V_per_m2": 2.56, "asymmetry": 0.05, "isotope": "2H", "quadrupole_coupling_size_MHz": 0.177, "highest_NQR_line_MHz": 0.135}, "H6": {"Vzz_1e21_V_per_m2": 2.83, "asymmetry": 0.05, "isotope": "2H", "quadrupole_coupling_size_MHz": 0.195, "highest_NQR_line_MHz": 0.149}, "H7": {"Vzz_1e21_V_per_m2": 2.91, "asymmetry": 0.07, "isotope": "2H", "quadrupole_coupling_size_MHz": 0.201, "highest_NQR_line_MHz": 0.155}, "H8": {"Vzz_1e21_V_per_m2": 2.88, "asymmetry": 0.11, "isotope": "2H", "quadrupole_coupling_size_MHz": 0.199, "highest_NQR_line_MHz": 0.155}, "H9": {"Vzz_1e21_V_per_m2": 2.58, "asymmetry": 0.12, "isotope": "2H", "quadrupole_coupling_size_MHz": 0.178, "highest_NQR_line_MHz": 0.139}, "O1": {"Vzz_1e21_V_per_m2": 17.4, "asymmetry": 0.75, "isotope": "17O", "quadrupole_coupling_size_MHz": 10.8, "highest_NQR_line_MHz": 2.98}, "O2": {"Vzz_1e21_V_per_m2": -13.9, "asymmetry": 0.29, "isotope": "17O", "quadrupole_coupling_size_MHz": 8.62, "highest_NQR_line_MHz": 2.55}, "O3": {"Vzz_1e21_V_per_m2": 12.5, "asymmetry": 0.12, "isotope": "17O", "quadrupole_coupling_size_MHz": 7.71, "highest_NQR_line_MHz": 2.31}, "Br": {"Vzz_1e21_V_per_m2": 73.4, "asymmetry": 0.05, "Vzz_axis": "towards a neighbouring C", "isotope": "79Br", "quadrupole_coupling_size_MHz": 548, "highest_NQR_line_MHz": 274}}}, "structure": {"cell": {"a": 6.524, "b": 4.694, "c": 14.896, "beta": 101.44}, "sites": [["C", "2a", 0.0193, 0, 0.3869], ["C", "2a", 0.1996, 0.8677, 0.0728], ["C", "2a", 0.2057, 0.4233, 0.6551], ["C", "2a", 0.2405, 0.7384, 0.1579], ["C", "2a", 0.3435, 0.5124, 0.5888], ["C", "2a", 0.3448, 0.0642, 0.0532], ["C", "2a", 0.4205, 0.7928, 0.223], ["C", "2a", 0.4377, 0.4911, 0.7985], ["C", "2a", 0.4757, 0.6271, 0.8834], ["H", "2a", 0.0364, 0.23, 0.3954], ["H", "2a", 0.0667, 0.8988, 0.4537], ["H", "2a", 0.0584, 0.8206, 0.0233], ["H", "2a", 0.1211, 0.9279, 0.3416], ["H", "2a", 0.2218, 0.1926, 0.6648], ["H", "2a", 0.3165, 0.1723, -0.0125], ["H", "2a", 0.3636, 0.781, 0.8981], ["H", "2a", 0.447, 0.6784, 0.2873], ["H", "2a", 0.5014, 0.8199, 0.5533], ["O", "2a", 0.2573, 0.5668, 0.7402], ["O", "2a", 0.3615, 0.3564, 0.5249], ["O", "2a", 0.4251, 0.7671, 0.6032], ["Br", "2a", 0.0433, 0.4798, 0.1902]], "relaxed_in": "r²SCAN+rVV10", "starting_structure": "a measured one from the Crystallography Open Database"}, "ground_state": {"method": "r²SCAN+rVV10", "program": "dft", "energy_above_hull_meV_per_atom": 218, "magnetic_order": "none"}, "notes_on_the_results": {"notes": ["Among the atoms of Br, Vzz lies along 2 different directions.", "By Löwdin's projections, Br's p orbital along the axis of Vzz holds 1.19 electrons, and the two across it 1.94 each on average. These counts move charge from anions to cations, so they compare only between sites with like neighbours, and to about 0.03 electron. In our tests such counts followed large changes of a gradient, but not always those of about 10%.", "Where the asymmetry is near 1, Vzz's sign and axis say little.", "The remaining notes are on the crystal's structure and ground state.", "Its volume ends 9% smaller than in the measured structure from which it began. The calculation leaves out thermal and zero-point expansion."]}, "run_times": {"this_property": ["r²SCAN+rVV10 single point with electric field gradients (44 atoms, 100 k-points): 31 s on 16 vCPUs (Intel Xeon).", "r²SCAN+rVV10 single point (44 atoms, 100 k-points): 40 s on 16 vCPUs (AMD EPYC).", "Together these used 19 vCPU-minutes."]}}